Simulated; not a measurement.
{"formula": "Ag6Si2O7", "space_group": "C2/m", "property": "electric field gradients and quadrupole couplings", "method": {"name": "r²SCAN", "program": "dft", "known_error": "In our tests on 74 crystals, 83 quadrupole couplings of various elements lay typically 10% from the measured ones, and within 25% four times in five, though small ones can be far off."}, "notes": ["The gradients are for atoms at rest. Vzz is the tensor's principal value of largest size. A coupling is the size of eQVzz/h, for the isotope's tabulated quadrupole moment Q (Stone, IAEA, INDC(NDS)-0833, 2021). A site's number counts its element's sites in the structure's order.", "The remaining notes are on the crystal's structure and ground state.", "r²SCAN puts Cu's and Ag's filled d levels too high, so such a compound's gap is typically 0.8 to 1.5 eV too narrow, and can close."], "caution": "Some of these results are doubtful; see the notes after them.", "structure": {"cell": {"a": 12.829, "b": 9.782, "c": 10.599, "beta": 105.9}, "sites": [["Ag", "4i", 0.4616, 0, 0.6298], ["Ag", "8j", 0.0065, 0.1529, 0.342], ["Ag", "8j", 0.0812, 0.3585, 0.1442], ["Ag", "8j", 0.1853, 0.1795, 0.8666], ["Ag", "8j", 0.2253, 0.3253, 0.6252], ["Si", "4i", 0.1052, 0, 0.1267], ["Si", "4i", 0.1997, 0, 0.6136], ["Si", "4i", 0.344, 0, 0.1244], ["O", "2a", 0, 0, 0], ["O", "4i", 0.2097, 0, 0.0651], ["O", "4i", 0.2482, 0, 0.7758], ["O", "4i", 0.2978, 0, 0.5423], ["O", "4i", 0.373, 0, 0.2842], ["O", "8j", 0.1103, 0.1363, 0.2144], ["O", "8j", 0.1131, 0.3613, 0.9307], ["O", "8j", 0.1253, 0.1367, 0.5665]], "relaxed_in": "r²SCAN", "starting_structure": "a measured one from the Crystallography Open Database"}, "values": {"sites": {"Ag1": {"Vzz_1e21_V_per_m2": -18.3, "asymmetry": 0.11}, "Ag2": {"Vzz_1e21_V_per_m2": 15.5, "asymmetry": 0.88}, "Ag3": {"Vzz_1e21_V_per_m2": 4.66, "asymmetry": 0.39}, "Ag4": {"Vzz_1e21_V_per_m2": -13.7, "asymmetry": 0.48}, "Ag5": {"Vzz_1e21_V_per_m2": -8.2, "asymmetry": 0.85}, "Si1": {"Vzz_1e21_V_per_m2": -1.91, "asymmetry": 0.97}, "Si2": {"Vzz_1e21_V_per_m2": 0.51, "asymmetry": 0.44}, "Si3": {"Vzz_1e21_V_per_m2": 2.78, "asymmetry": 0.21}, "O1": {"Vzz_1e21_V_per_m2": 9.84, "asymmetry": 0.0, "Vzz_axis": "towards a neighbouring Si", "isotope": "17O", "quadrupole_coupling_size_MHz": 6.09, "highest_NQR_line_MHz": 1.83}, "O2": {"Vzz_1e21_V_per_m2": 7.62, "asymmetry": 0.4, "Vzz_axis": "along a", "isotope": "17O", "quadrupole_coupling_size_MHz": 4.71, "highest_NQR_line_MHz": 1.37}, "O3": {"Vzz_1e21_V_per_m2": 2.66, "asymmetry": 0.93, "Vzz_axis": "towards a neighbouring Si", "isotope": "17O", "quadrupole_coupling_size_MHz": 1.65, "highest_NQR_line_MHz": 0.441}, "O4": {"Vzz_1e21_V_per_m2": 5.6, "asymmetry": 0.73, "Vzz_axis": "along a", "isotope": "17O", "quadrupole_coupling_size_MHz": 3.46, "highest_NQR_line_MHz": 0.957}, "O5": {"Vzz_1e21_V_per_m2": -5.53, "asymmetry": 0.8, "Vzz_axis": "along b", "isotope": "17O", "quadrupole_coupling_size_MHz": 3.42, "highest_NQR_line_MHz": 0.936}, "O6": {"Vzz_1e21_V_per_m2": 4.67, "asymmetry": 0.57, "Vzz_axis": "at 12° to its shortest bond (to Si)", "isotope": "17O", "quadrupole_coupling_size_MHz": 2.89, "highest_NQR_line_MHz": 0.822}, "O7": {"Vzz_1e21_V_per_m2": -3.84, "asymmetry": 0.6, "Vzz_axis": "at 89° to its shortest bond (to Si)", "isotope": "17O", "quadrupole_coupling_size_MHz": 2.38, "highest_NQR_line_MHz": 0.673}, "O8": {"Vzz_1e21_V_per_m2": 3.32, "asymmetry": 0.85, "Vzz_axis": "at 19° to its shortest bond (to Si)", "isotope": "17O", "quadrupole_coupling_size_MHz": 2.05, "highest_NQR_line_MHz": 0.556}}}, "ground_state": {"method": "r²SCAN", "program": "dft", "energy_above_hull_meV_per_atom": 23, "magnetic_order": "none"}, "notes_on_the_results": {"notes": ["By Löwdin's projections, O1's p orbital along the axis of Vzz holds 1.59 electrons, and the two across it 1.82 each on average; O2's p orbital along the axis of Vzz holds 1.60 electrons, and the two across it 1.80 each on average; O4's p orbital along the axis of Vzz holds 1.63 electrons, and the two across it 1.78 each on average. These counts move charge from anions to cations, so they compare only between sites with like neighbours, and to about 0.03 electron. In our tests such counts followed large changes of a gradient, but not always those of about 10%.", "Where the asymmetry is near 1, Vzz's sign and axis say little."]}, "run_times": {"this_property": ["r²SCAN single point with electric field gradients (45 atoms, 64 k-points): 29 s on 16 vCPUs (AMD EPYC).", "r²SCAN single point (45 atoms, 64 k-points): 44 s on 16 vCPUs (AMD EPYC).", "Together these used 19 vCPU-minutes."]}}